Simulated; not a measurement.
{"formula": "AuGe2Te2", "space_group": "C2/c", "property": "electric field gradients and quadrupole couplings", "method": {"name": "r²SCAN+rVV10", "program": "dft", "known_error": "These runs use's own PAW data, which differ from the ground state's."}, "notes": ["The gradients are for atoms at rest. Vzz is the tensor's principal value of largest size. A coupling is the size of eQVzz/h, for the isotope's tabulated quadrupole moment Q (Stone, IAEA, INDC(NDS)-0833, 2021).", "Spin–orbit coupling is left out, which can move the gradients at and beside Au and Te. In our tests it moved some heavy elements' by next to nothing, and Bi's in Bi₂Se₃ by over half."], "caution": "Some of these results are doubtful; see the notes after them.", "structure": {"cell": {"a": 11.929, "b": 5.95, "c": 7.762, "beta": 111.28}, "sites": [["Au", "4e", 0, 0.1795, 0.25], ["Ge", "8f", 0.1096, 0.105, 0.6127], ["Te", "8f", 0.1653, 0.4613, 0.8438]], "relaxed_in": "r²SCAN+rVV10", "starting_structure": "a calculated one from the Alexandria database"}, "values": {"sites": {"Au": {"Vzz_1e21_V_per_m2": -8.47, "asymmetry": 0.79, "Vzz_axis": "along c", "isotope": "197Au", "quadrupole_coupling_size_MHz": 112, "highest_NQR_line_MHz": 61.5}, "Ge": {"Vzz_1e21_V_per_m2": -6.37, "asymmetry": 0.55, "isotope": "73Ge", "quadrupole_coupling_size_MHz": 30.2, "highest_NQR_line_MHz": 4.91}, "Te": {"Vzz_1e21_V_per_m2": -34.1, "asymmetry": 0.21}}}, "ground_state": {"method": "r²SCAN+rVV10", "program": "dft", "energy_above_hull_meV_per_atom": 111, "magnetic_order": "none"}, "notes_on_the_results": {"notes": ["By Löwdin's projections in the DFT code, Au's d orbitals hold 9.54 electrons, and dxy + dx²−y² − (dxz + dyz)/2 − dz² is 0.00, with z along the axis of Vzz. These counts move charge from anions to cations, so they compare only between sites with like neighbours, and to about 0.03 electron. A positive imbalance makes Vzz more positive, but uneven p orbitals, which aren't counted, often outweigh it.", "The gradient at Au is less sure than the known error says. Those of linear gold(I) were 11 to 38% too small, and those of square-planar gold(III) up to 1.9 mm/s off, most of all where the measured one is near zero.", "At Ge and Te, a coarser mesh of k-points may change the gradient by up to a quarter, or by 0.04 × 10²¹ V/m² where it is small."]}, "run_times": {"this_property": ["r²SCAN+rVV10 single point with electric field gradients (10 atoms, 1,728 k-points): 45 s on 16 vCPUs (Intel Xeon).", "r²SCAN+rVV10 single point with electric field gradients on a coarser k-mesh as a check (10 atoms, 810 k-points): 53 s on 16 vCPUs (Intel Xeon).", "r²SCAN+rVV10 single point (10 atoms, 400 k-points): 22 s on 16 vCPUs (AMD EPYC).", "Together these used 32 vCPU-minutes."]}}